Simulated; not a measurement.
{"material": "amorphous C₃₆Si₂₉H₂₆N₉ at 1.934 g/cm³", "nominal_atomic_percent": {"C": 36.0, "H": 26.0, "N": 9.0, "Si": 29.0}, "how_its_cells_were_made": "Learned potentials (NEPs) cooled 6 melts of about 122 atoms (starting temperature 3500 to 4000 K) at 8.1 to 130 K/ps, at the stated density. Of several coolings of each, the amorphous one of lowest energy was annealed by the learned potential PET-MAD. The amorphous ones were 6 from the NEP fitted to PBEsol. VASP, in r²SCAN+rVV10 without spin, then relaxed each glass's atoms at 0 K. Springs hindered gas molecules from forming while it was hot. The density is an input. So fast a quench leaves far more dangling bonds than a real film has, and the composition may really crystallise or unmix.", "cell": "Number 2 of 6. One cell's values scatter about the glass's.", "atoms_in_the_cell": {"C": 45, "H": 33, "N": 11, "Si": 36}, "structure": {"method": "A learned potential's quench, last relaxed in r²SCAN+rVV10 by our DFT code.", "cubic_cell_side_angstrom": 11.429, "positions_angstrom": {"C": [[4.41, 7.57, 4.67], [11.36, 10.48, 11.29], [0.86, 6.52, 8.91], [4.47, 3.61, 9.39], [11.32, 5.5, 3.89], [9.31, 2.16, 8.85], [6.89, 10.85, 9.49], [7.82, 3.65, 1.74], [2.94, 4.56, 0.56], [7.84, 8.65, 7.45], [7.94, 5.32, 5.26], [6.18, 6.16, 6.76], [4.97, 2.65, 1.93], [6.1, 3.23, 4.62], [6.86, 2.4, 10.59], [5.25, 1.89, 4.82], [10.08, 4.9, 7.65], [9.83, 10.76, 6.79], [7.05, 3.81, 7.51], [10.69, 4.58, 4.97], [2.97, 3.42, 6.94], [1.12, 8.53, 3.99], [2.77, 3.77, 3.77], [9.8, 1.88, 3.26], [9.85, 7.59, 5.81], [5.85, 4.72, 6.87], [3.58, 6.24, 8.24], [5.28, 10.71, 7.04], [7.75, 9.63, 4.57], [2.47, 0.96, 8.95], [11.09, 1.43, 3.1], [1.68, 4.08, 7.09], [7.73, 7.19, 1.35], [3.93, 10.71, 7.21], [6.99, 6.45, 5.6], [3.26, 9.66, 10.31], [1.14, 7.84, 11.43], [4.9, 7.81, 0.67], [8.59, 4.81, 10.23], [3.6, 6.44, 9.83], [7.78, 1.11, 6.25], [9.48, 5.76, 10.35], [1.59, 6.52, 5.74], [5.3, 4.36, 5.38], [6.91, 0.84, 1.98]], "H": [[1.6, 7.96, 0.99], [10.86, 5.41, 2.9], [0.34, 1.79, 10.94], [8.29, 9.54, 3.62], [1.15, 9.4, 4.67], [4.44, 0.0, 2.88], [7.17, 11.21, 1.86], [4.81, 0.65, 0.02], [7.76, 7.68, 7.98], [10.35, 2.37, 9.15], [7.95, 7.79, 0.46], [6.02, 11.42, 9.87], [5.28, 8.75, 1.1], [10.08, 7.76, 8.5], [3.38, 11.41, 6.55], [7.71, 7.87, 2.22], [4.82, 8.24, 3.89], [0.4, 10.3, 8.43], [11.05, 9.93, 0.76], [10.6, 10.22, 10.53], [6.7, 9.86, 4.36], [2.3, 1.13, 10.02], [3.9, 7.7, 1.1], [8.23, 5.36, 4.2], [8.59, 4.36, 2.07], [0.08, 7.61, 0.17], [8.56, 6.5, 1.49], [4.18, 9.08, 6.07], [1.52, 1.16, 8.44], [1.17, 0.58, 2.12], [0.97, 7.62, 8.81], [0.35, 1.48, 3.94], [0.91, 8.87, 2.97]], "N": [[5.75, 5.55, 2.78], [1.79, 5.05, 0.27], [5.35, 8.34, 8.81], [5.25, 1.75, 7.81], [10.53, 2.25, 6.28], [5.93, 5.13, 0.03], [1.2, 9.79, 8.8], [4.61, 8.17, 5.99], [0.23, 0.91, 1.98], [8.08, 11.22, 9.75], [9.36, 1.34, 0.41]], "Si": [[6.24, 3.83, 2.76], [3.38, 3.54, 2.13], [8.69, 3.97, 8.46], [3.66, 2.22, 8.34], [6.38, 9.59, 8.19], [4.36, 4.92, 10.69], [8.44, 1.4, 10.34], [5.46, 6.0, 4.44], [7.66, 3.39, 5.65], [5.35, 1.17, 3.08], [1.74, 5.28, 4.03], [4.25, 4.57, 7.84], [7.95, 8.08, 5.64], [6.08, 2.81, 8.89], [1.83, 6.4, 10.49], [9.65, 8.99, 7.2], [11.03, 0.82, 0.35], [5.94, 0.96, 6.4], [0.03, 7.21, 4.82], [6.04, 6.42, 1.22], [2.56, 7.34, 4.33], [1.44, 9.49, 10.55], [4.3, 8.19, 10.26], [7.31, 4.05, 11.39], [2.84, 10.5, 8.77], [9.58, 5.68, 6.03], [4.89, 7.32, 7.49], [11.32, 3.79, 6.6], [9.74, 2.9, 4.81], [10.52, 6.21, 8.88], [3.81, 3.19, 5.19], [5.81, 1.61, 0.56], [1.87, 5.96, 7.46], [8.5, 11.01, 5.62], [8.52, 1.88, 1.89], [9.45, 1.17, 7.22]]}}, "density": {"method": "It's an input.", "g_per_cm3": 1.93}, "pressure": {"method": "The static pressure at that density, in r²SCAN+rVV10 by our DFT code.", "known_error": "It was within 1.5 GPa of VASP's in 19 films. It depends on the quench, and isn't a prediction of a deposited film's stress.", "gpa": -2.6}, "thermal_conductivity": {"method": "Calculated by the harmonic theory of Allen and Feldman, in r²SCAN+rVV10 without spin, by our plane-wave PAW DFT code. That relaxed the cell's atoms again at its volume, to 0.003 eV/Å, and found its force constants by perturbation theory, at 500 eV and the k-point (¼, ¼, ¼). They were interpolated to 4×4×4 wavevectors. The long-ranged forces of the Born charges are left out in this cell, where the filled and empty levels at that k-point, which may be a defect's, lie within 0.5 eV, and the levels there are smeared by 0.05 eV. A mode's diffusivity sums its couplings to the others by the heat flux, and we gave that sum's delta function a Gaussian's standard deviation of 1.7 meV, which is four spacings of the lower half of the modes. The modes have Bose–Einstein statistics, and the structure is frozen at every temperature. Anharmonicity, the long free paths of sound waves, any electrons' heat and a film's interfaces are left out.", "known_error": "It failed its check, and can read far too low. For 17 films of silicon nitride, silicon and carbon at room temperature, it gave a median 0.7 of the measured value, and 0.4 to 1.0 for eight in ten. It told them apart no better than one constant does. Hydrogenated silicon came out at a third of the measured value, and a bulk diamond-like carbon at under a tenth. Three carbon films read 0.8 to 1.5 at room temperature, and 0.4 to 0.9 at 100 K.", "cautions": ["Some of these results are doubtful; see the notes after them."], "at_300_k_w_per_m_k": 0.642, "along_x_y_and_z_at_300_k_w_per_m_k": [0.625, 0.646, 0.655], "by_temperature_w_per_m_k": {"100 K": 0.288, "150 K": 0.424, "200 K": 0.522, "250 K": 0.592, "300 K": 0.642, "400 K": 0.706, "500 K": 0.742, "600 K": 0.764}, "notes_on_the_results": {"cautions": ["In this cell, some interpolated modes away from Γ are imaginary, and are left out.", "In this cell, halving or doubling the Gaussian changes the value at 100 K by 13%."]}}, "run_times": ["r²SCAN+rVV10 relaxation, perturbation theory and Allen–Feldman sums in our DFT code (125 atoms): 1,264 s on 16 vCPUs (AMD EPYC)."]}